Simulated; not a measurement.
{"formula": "K4GeSe4", "space_group": "P-43n", "property": "point defect", "of": {"defect": "interstitial Ge"}, "method": {"name": "r²SCAN+rVV10 supercell at one k-point, searched from several starting structures in PBEsol, corrected for its size, and set against HSE06's band edges", "program": "VASP 6.6.1, with our DFT code for the band edges and the permittivity, and pydefect 0.10.1 for the correction"}, "notes": ["Charges from +4 to −2 were calculated, in a supercell of 72 atoms whose images lie 13.2 Å apart. There, at one mean-value k-point, away from Γ, VASP relaxed 27 defect structures with PBEsol, and then, with r²SCAN+rVV10, the best at each charge that the defect held. A relaxation stops, often at its first step in the second functional, once it is predicted to gain under 4 meV more in the first or 8 meV in the second, and that gain is counted. One that runs out of steps may have up to 50 meV left. The size correction (after Kumagai and Oba) uses a static permittivity of 6.6.", "Each charge's spin was chosen at a k-point that splits degenerate levels, and in PBEsol unless another came close there, so a higher one may be the true one. Only its likeliest places were calculated, so a lower one may have been missed. Only the nearest neighbours are listed, so longer bonds may be left out.", "The remaining notes are on the crystal's structure and ground state.", "The gap in r²SCAN+rVV10 is typically 20 to 30% too narrow, by our tests."], "caution": "Some of these results are doubtful; see the notes after them.", "values": {"stable_charges": null, "transition_levels": null, "formation_energy_with_fermi_level_at_valence_band_top_eV": null, "formation_energy_with_fermi_level_in_mid_gap_eV": null}, "structure": {"cell": {"a": 13.19}, "sites": [["K", "8e", 0.1498, 0.1498, 0.1498], ["K", "24i", 0.089, 0.3507, 0.8677], ["Ge", "2a", 0, 0, 0], ["Ge", "6c", 0.25, 0.5, 0], ["Se", "8e", 0.3969, 0.3969, 0.3969], ["Se", "24i", 0.0984, 0.3472, 0.614]], "relaxed_in": "r²SCAN+rVV10", "starting_structure": "a calculated one from the Materials Project"}, "ground_state": {"method": "r²SCAN+rVV10", "program": "our DFT code", "energy_above_hull_meV_per_atom": 0, "magnetic_order": "none"}, "notes_on_the_results": {"notes": ["The band edges are HSE06's, by our DFT code, 3.2 eV apart. Aligned by the mean electrostatic potential, HSE06's valence-band top lies 0.35 eV below r²SCAN+rVV10's, and its conduction-band bottom 0.26 eV above r²SCAN+rVV10's, whose gap is 2.62 eV with the supercell's settings. Unless it is said below, a deep level stays put while those edges move, so its depth changes by that edge's shift.", "The defect's levels aren't settled, since at a charge of +4 the whole cell rearranged. Started from the same rearrangement, the perfect supercell gains nothing that matters in PBEsol, so the rearrangement is the defect's own, and reaches too far for this cell.", "The study goes on without counting those runs of the defect, so none of the numbers below is settled. As the Fermi level rises through the gap, the defect's charge goes from +2 to 0, then −1. (+2/0) lies 1.48 eV above the valence-band top and 1.75 eV below the conduction-band bottom. It takes more than one electron at once (negative U), and there the charge +1 lies 0.26 eV higher. (0/−1) lies 2.35 eV above the valence-band top and 0.88 eV below the conduction-band bottom.", "At a charge of +2, it has 4 Se at 2.69 to 2.72 Å and 1 K at 3.26 Å. At a charge of 0, it has 1 Se at 2.31 Å and 1 Ge at 2.45 Å, and one K atom has moved 1.3 Å away from it. At a charge of −1, with one unpaired electron and 48% of the atoms' spin on one Ge, it has 1 Se at 2.35 Å and 1 Ge at 2.42 Å, and one Se atom has moved 1.1 Å away from it.", "Formation energy, not settled: 3.16 eV with the Fermi level in mid-gap (0.20 eV at the valence-band top and 2.27 eV at the conduction-band bottom), under the conditions of growth that favour the defect most, with a chemical potential, counted from the element at 0 K, of −0.57 eV for Ge, in equilibrium with solid K₃GeSe₃ from the Materials Project. Under the conditions that favour it least, it costs 1.27 eV more.", "At a charge of +1 the defect can capture a hole from the valence-band top, which frees 1.74 eV. Its luminescence isn't settled, since its levels aren't, so these numbers are only for information. The atoms then move, by 2.4 amu^½ Å in mass-weighted distance, and give 0.42 eV to phonons, so the emission peaks at 1.32 eV. Of that relaxation, 0.14 eV is the correction for the cell's size, mostly for the ions' polarisation beyond it. The motion and its forces are only those within the cell. By the forces that set off that motion, the phonons' mean energy is 23 meV, and so the Huang–Rhys factor is 18. That makes the band 0.23 eV wide at half its height in the cold, and 0.36 eV at 300 K. The two states' parabolas cross 1.0 eV up, which is the classical barrier to capture without light. Any error in HSE06's gap passes into these energies. This capture is at the level (+2/+1), 1.74 eV above the valence-band top and 1.49 eV below the conduction-band bottom. That isn't among the levels above, since the state at a charge of +1 misses being stable by 0.26 eV where it comes nearest. In that state, with one unpaired electron and 47% of the atoms' spin on two Ge and two Se, it has 4 Se at 2.67 to 2.73 Å and 1 K at 3.24 Å.", "At a charge of +4 at least one starting structure didn't settle, or rearranged the whole cell, and is left out.", "These further numbers aren't settled. Another state at a charge of +4 isn't counted, since the whole cell rearranged. If it is counted, then by r²SCAN+rVV10's own states, at +4, +3, +2, +1, 0, −1 and −2, the uncounted state at a charge of +4 misses being stable by 0.05 eV."], "on_the_method": {"known_error": "This sort of defect wasn't checked systematically, but donors' levels deeper than 0.1 eV were 0.4 eV from measured ones on average, and anion vacancies' 0.6 eV; formation energies were 0.5 eV off for Schottky and Frenkel pairs, nearly all in halides, and a like calculation of neutral oxygen vacancies was 0.8 eV off."}}, "run_times": {"this_property": ["Our DFT code, r²SCAN single point (72 atoms, 4 k-points): 59 s on 4 vCPUs (Intel Xeon).", "Our DFT code, r²SCAN single point (72 atoms, 3×3×3 k-mesh): 55 s on 16 vCPUs (Intel Xeon).", "Our DFT code, r²SCAN single point with band energies, 4 runs (72 atoms): from 40 s (4 k-points, bands at 7 k-points) to 63 s (4 k-points, bands at 6 k-points) on 16 vCPUs (Intel Xeon), summing to 3.5 min.", "Our DFT code, HSE06 single point with band energies (72 atoms, 4 k-points, bands at 1 k-point): 46 min on 32 vCPUs (Intel Xeon).", "Our DFT code, r²SCAN DFPT Γ-point phonons, permittivity and Born charges with their ground state (72 atoms, 2×2×2 k-mesh, 4×4×4 k-mesh for the field's response in a reduced basis): 2.3 h on 32 vCPUs (Intel Xeon).", "pydefect, finite-size charge corrections, 30 runs: 2 to 5 s each on 4 vCPUs, summing to 94 s.", "Its runs, timed or not, include those on the perfect crystal, and any on an element, but not those behind its hull of competing phases."]}}